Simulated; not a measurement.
{"formula": "MnCoAlB2", "space_group": "Amm2", "property": "relaxed structure and formation energy", "method": {"name": "r²SCAN", "program": "dft", "known_error": "On magnetic metals in our tests, it missed measured formation enthalpies by 0.08 eV per atom and volumes by 2% on average. Its competing phases and elements may have used any of our builds. Put on one zero, their energies agreed within 0.13 meV per atom in nine of ten, but about one magnetic run in fifty ended in another state."}, "notes": ["A learned potential took the relaxation's first steps, and DFT finished it. No distortion of lower symmetry was looked for, except any that an order of spins or orbitals brings, so the crystal may be unstable against one.", "The hull is built from a list of measured and predicted phases of these elements, in the same method. Most of those were relaxed by a learned potential and then loosely by DFT, which in a few left the potential's cell as it was.", "In our tests the cohesive energies of 22 transition metals missed by 0.4 eV per atom on average, and a compound carries its elements' errors in proportion.", "The states at the Fermi level are averaged over about 0.1 eV.", "A label such as B1 counts that element's sites, in the structure's order.", "Our list of phases has no other structure of this formula, so none was compared.", "r²SCAN puts the magnetic metals Cr, Fe and Co too low in energy beside many of their compounds, so one that has been made can seem unstable, most of all where that element is among its competing phases. In our tests, the formation energies of CoSb, Co₂P, Zr₂Co, HfCo₂, FeGe, FeSi and Cr₃Si lay about 0.1 to 0.2 eV per atom above measured ones, but those of Pt's alloys with Cr or Fe (CrPt₃, FePt, FePt₃ and Fe₃Pt) lay about as far below.", "r²SCAN can give a metal moments that are too large, or that the real one lacks, and can choose the wrong order."], "values": {"formation_energy_eV_per_atom": -0.33, "energy_above_hull_meV_per_atom": 88, "cohesive_energy_eV_per_atom": 5.12, "band_gap_eV": 0.0, "states_at_fermi_level_per_eV_per_atom": 0.46, "unenhanced_sommerfeld_coefficient_mJ_per_K2_per_mol_of_atoms": 1.08, "density_g_per_cm3": 5.87, "volume_Å3_per_atom": 9.19, "magnetic_order": "antiferromagnetic", "kind_of_order_is_decided_in_this_method": true, "net_moment_μB_per_formula_unit": 0.0, "dimensions_of_bonding": 3, "is_polar": true, "nearest_neighbours_Å": {"B–B": 1.75, "Co–B": 2.14, "Mn–B": 2.14, "Al–B": 2.23}, "neighbours": {"Mn": "6 B (2 at 2.14 and 4 at 2.16 Å), 4 Al at 2.62 Å, 2 Co at 2.69 Å and 4 Mn (2 at 2.86 and 2 at 2.95 Å)", "Co": "6 B (2 at 2.14 and 4 at 2.16 Å), 4 Al at 2.59 Å and 2 Mn at 2.69 Å", "Al": "2 B at 2.23 and 2.28 Å (180° apart), 4 Co at 2.59 Å, 4 Mn at 2.62 Å and 4 Al (2 at 2.86 and 2 at 2.95 Å)", "B1": "2 B at 1.75 Å (115° apart), 2 Co at 2.14 Å, 4 Mn at 2.16 Å and 1 Al at 2.28 Å", "B2": "2 B at 1.75 Å (115° apart), 2 Mn at 2.14 Å, 4 Co at 2.16 Å and 1 Al at 2.23 Å"}, "shortest_distances_of_other_pairs_Å": {"Co–Co": 2.86}, "lowest_mixture_of_other_formulas": [{"formula": "CoAl", "space_group": "Pm-3m", "share_of_atoms": 0.4, "formation_energy_eV_per_atom": -0.537, "structure_is_from": "the Materials Project"}, {"formula": "MnB4", "space_group": "Pnnm", "share_of_atoms": 0.333, "formation_energy_eV_per_atom": -0.236, "structure_is_from": "the Materials Project"}, {"formula": "MnB", "space_group": "Pnma", "share_of_atoms": 0.267, "formation_energy_eV_per_atom": -0.468, "structure_is_from": "the Materials Project"}], "energy_above_that_mixture_meV_per_atom": 88}, "structure": {"cell": {"a": 2.864, "b": 2.946, "c": 10.886}, "sites": [["Mn", "2a", 0, 0, 0], ["Co", "2a", 0, 0, 0.2933], ["Al", "2b", 0.5, 0, 0.6491], ["B", "2b", 0.5, 0, 0.4398], ["B", "2b", 0.5, 0, 0.8539]], "relaxed_in": "r²SCAN", "before_relaxation": {"source": "a calculated one from the Open Quantum Materials Database", "space_group": "Amm2", "cell": {"a": 2.798, "b": 2.915, "c": 11.153}, "sites": [["Mn", "2a", 0, 0, 0], ["Co", "2a", 0, 0, 0.2971], ["Al", "2b", 0.5, 0, 0.6495], ["B", "2b", 0.5, 0, 0.442], ["B", "2b", 0.5, 0, 0.854]]}}, "notes_on_the_results": {"notes": ["The formation energy is relative to antiferromagnetic δ-Mn (lower in r²SCAN than its usual form), ferromagnetic fcc Co (lower in r²SCAN than its usual form), fcc Al and α-rhombohedral B."]}, "run_times": {"relaxation_and_ground_state": ["The learned potential PET-OMat, first guess at the structure, which DFT may not use (5 atoms): 12 s on 4 vCPUs (AMD EPYC).", "r²SCAN single point, 15 runs: from 8 s (5 atoms, 672 k-points, light settings) to 33 s (10 atoms, 384 k-points, spin-polarised, light settings) on 4 vCPUs, summing to 4.2 min.", "r²SCAN single point, 8 runs (spin-polarised): from 6 s (10 atoms, 336 k-points, light settings) to 12 s (20 atoms, 192 k-points, light settings) on 16 vCPUs (AMD EPYC), summing to 73 s.", "r²SCAN relaxation, 4 runs (spin-polarised): from 13 s to 20 s (both of those: 10 atoms, 400 k-points, 7 steps) on 16 vCPUs (AMD EPYC), summing to 69 s.", "r²SCAN relaxation (5 atoms, 800 k-points, 7 steps): 20 s on 4 vCPUs (AMD EPYC).", "r²SCAN single point with band energies (10 atoms, 1,120 k-points, bands at 382 k-points, spin-polarised): 20 s on 16 vCPUs (AMD EPYC).", "Together these used 62 vCPU-minutes."]}}